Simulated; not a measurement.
{"formula": "Ag3VSe2S2", "space_group": "Cmm2", "property": "Raman spectrum", "method": {"name": "harmonic modes at Γ, from force constants by displacements in r²SCAN+rVV10, and Born charges and Raman tensors by perturbation theory in r²SCAN, with Placzek's formula for a powder's areas at 532 nm and 300 K, off resonance", "program": "The DFT code, with our own scripts for the modes, their symmetries and their areas", "known_error": "In our tests on 40 insulators, half of 110 measured Raman lines were met within 1.4%, and nine in ten within 7%; the line of largest area was the one that is measured strongest in 8 of 10 crystals (whose spectra we took from memory), and no efficiency was set against a measured one."}, "notes": ["Strongest means of largest area. Widths aren't calculated, and a narrow line may stand taller.", "Only a few kinds of bond are examined in naming a mode's motion, so it may also stretch others.", "Stability away from Γ wasn't calculated.", "The remaining notes are on the crystal's structure and ground state.", "r²SCAN+rVV10 puts Cu's and Ag's filled d levels too high, so such a compound's gap is typically 0.6 to 1.1 eV too narrow, and can close."], "caution": "Some of these results are doubtful; see the notes after them.", "values": {"lines_allowed_by_symmetry": 21, "strongest_line_cm-1": 250, "strongest_line_percent_of_area": 22, "strongest_line_efficiency_1e-9_per_cm_per_sr": 1500, "total_efficiency_1e-9_per_cm_per_sr": 7000, "lines": [{"frequency_cm-1": 30, "symmetry": "B1", "area_percent_of_strongest": null, "kinetic_energy_and_motion": "Ag 75%, Se 21%"}, {"frequency_cm-1": 32, "symmetry": "A2", "area_percent_of_strongest": null, "kinetic_energy_and_motion": "Ag 80%"}, {"frequency_cm-1": 34, "symmetry": "B2", "area_percent_of_strongest": null, "kinetic_energy_and_motion": "Ag 86%"}, {"frequency_cm-1": 98, "symmetry": "B1", "area_percent_of_strongest": 2, "kinetic_energy_and_motion": "Ag 79%, Se 19%"}, {"frequency_cm-1": 103, "symmetry": "A1", "area_percent_of_strongest": 4, "kinetic_energy_and_motion": "Ag 85%"}, {"frequency_cm-1": 108, "symmetry": "B2", "area_percent_of_strongest": 12, "kinetic_energy_and_motion": "Ag 94%"}, {"frequency_cm-1": 128, "symmetry": "A1", "area_percent_of_strongest": 31, "kinetic_energy_and_motion": "Ag 38%, Se 34%, V 20%"}, {"frequency_cm-1": 128, "symmetry": "B1", "area_percent_of_strongest": 26, "kinetic_energy_and_motion": "Ag 46%, Se 36%, V 17%"}, {"frequency_cm-1": 136, "symmetry": "B2", "area_percent_of_strongest": 19, "kinetic_energy_and_motion": "Ag 36%, S 31%, V 29%"}, {"frequency_cm-1": 176, "symmetry": "A2", "area_percent_of_strongest": 20, "kinetic_energy_and_motion": "Se 83%, Ag 16%"}, {"frequency_cm-1": 179, "symmetry": "B1", "area_percent_of_strongest": "<1", "kinetic_energy_and_motion": "Se 70%, Ag 29%"}, {"frequency_cm-1": 192, "symmetry": "A1", "area_percent_of_strongest": 48, "kinetic_energy_and_motion": "Se 82%, Ag 16%"}, {"frequency_cm-1": 195, "symmetry": "B2", "area_percent_of_strongest": 2, "kinetic_energy_and_motion": "Se 57%, Ag 18%, S 17%"}, {"frequency_cm-1": 250, "symmetry": "A1", "area_percent_of_strongest": 100, "kinetic_energy_and_motion": "Se 43%, S 28%, V 26%"}, {"frequency_cm-1": 261, "symmetry": "B1", "area_percent_of_strongest": 3, "kinetic_energy_and_motion": "S 51%, Se 19%, V 15%"}, {"frequency_cm-1": 265, "symmetry": "B2", "area_percent_of_strongest": "<1", "kinetic_energy_and_motion": "S 84%"}, {"frequency_cm-1": 277, "symmetry": "A2", "area_percent_of_strongest": 72, "kinetic_energy_and_motion": "S 94%"}, {"frequency_cm-1": 305, "symmetry": "A1", "area_percent_of_strongest": 57, "kinetic_energy_and_motion": "S 90%"}, {"frequency_cm-1": 319, "symmetry": "B1", "area_percent_of_strongest": 9, "kinetic_energy_and_motion": "V 59%, S 30%"}, {"frequency_cm-1": 386, "symmetry": "A1", "area_percent_of_strongest": 38, "kinetic_energy_and_motion": "S 59%, V 40%; stretches V–S"}, {"frequency_cm-1": 397, "symmetry": "B2", "area_percent_of_strongest": 8, "kinetic_energy_and_motion": "V 53%, S 46%; stretches V–S"}], "optical_modes_by_where_symmetry_allows_them": {"Raman": "3A2", "Raman and infrared": "6A1 + 6B1 + 6B2"}, "mean_electronic_permittivity": 5.9}, "structure": {"cell": {"a": 8.184, "b": 8.775, "c": 5.996}, "sites": [["Ag", "2a", 0, 0, 0], ["Ag", "4c", 0.25, 0.25, 0.5033], ["V", "2a", 0, 0, 0.4994], ["Se", "4d", 0.2411, 0, 0.7286], ["S", "4e", 0, 0.2061, 0.2837]], "relaxed_in": "r²SCAN+rVV10", "starting_structure": "a calculated one from the Open Quantum Materials Database"}, "ground_state": {"method": "r²SCAN+rVV10", "program": "dft", "energy_above_hull_meV_per_atom": 102, "magnetic_order": "none"}, "notes_on_the_results": {"notes": ["Its lines under 50 cm⁻¹ aren't counted among the strongest, in the shares or in the efficiencies. They lie close to the laser's own line, and their areas go nearly as the inverse square of an unsure frequency. As calculated, and in percent of the strongest line above 50 cm⁻¹, those areas are under 1 at 30, 2 at 32 and under 1 at 34 cm⁻¹.", "The line at 277 cm⁻¹ is 72% as strong as the strongest, so the calculation's error could make them change places.", "In the vibration at 250 cm⁻¹, with the largest move of an atom taken as 0.1 Å, the first-order changes of length include +0.13 Å for V–Se (2.40 Å long), −0.06 to +0.04 Å for Ag–S (2.46 to 2.48 Å long) and +0.01 to +0.03 Å for Ag–Se (2.56 to 2.58 Å long).", "With a least direct gap of only 1.02 eV in r²SCAN+rVV10, the Raman strengths are rough, and in our test a gap of 1.2 eV gave ZnO the wrong strongest line. They grow fast as a gap narrows, so any error in the gap shows in them, and a laser of 2.33 eV that is near the real gap, or above it, gives other strengths, by resonance.", "Polar modes are given at their transverse frequencies, with only the Raman area that is scattered within about 15 cm⁻¹ of those. Their longitudinal and oblique waves scatter at other frequencies, up to 408 cm⁻¹, and are left out of the lines, the total and the shares."]}, "run_times": {"this_property": ["r²SCAN+rVV10 finite-difference Γ-point phonons with their ground state (8 atoms, 108 k-points): 73 s on 16 vCPUs (AMD EPYC).", "r²SCAN DFPT permittivity and Born charges with their ground state (8 atoms, 108 k-points, further k-points of its own for the field's response): 19 s on 16 vCPUs (AMD EPYC).", "r²SCAN DFPT Raman tensors and χ⁽²⁾ with their ground state (8 atoms, 4×4×4 k-mesh, 5×5×5 k-mesh for the density and further k-points of its own for the field's response): 3.0 min on 16 vCPUs (AMD EPYC).", "Together these used 72 vCPU-minutes."]}}